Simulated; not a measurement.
{"formula": "RbV3Cl12", "space_group": "P-3", "property": "Bader charges", "method": {"name": "r²SCAN+U+rVV10 (U = 1 eV on V), with Bader's analysis of the density", "program": "our DFT code", "known_error": "In our tests on over 100 crystals, our DFT code's and VASP's mean charges of an element differed by 0.01 e in the median, and by about 0.3 e at most, in perchlorates, where our DFT code's match a calculation with all the electrons."}, "notes": ["Sites are numbered by element in the order of the structure's list, and are given only where an element's atoms differ by 0.05 e or more.", "A Bader charge is not an oxidation state: in a salt it's usually smaller, and in an alloy it also counts how the atoms share the space.", "Our own script averages the atoms' charges, and gives any maximum of the density on a bond between two like atoms of a non-metal or metalloid to those atoms.", "Electrons between the atoms, as in an electride, count as an atom's unless the density has a maximum there.", "The remaining notes are on the crystal's structure and ground state.", "r²SCAN+U+rVV10 can choose the wrong magnetic order, or give one to a crystal that really has none.", "A U can give moments to a compound with one d electron that really has none, as it does the metal SrVO₃, and VO₂, whose ions really pair.", "With a U, an order of the d orbitals can distort a crystal far more than it really does."], "caution": "The crystal's structure or ground state is in some doubt; see the notes after the results.", "values": {"mean_charges_e": {"Rb": 0.89, "V": 1.83, "Cl": -0.53}, "charges_of_unlike_sites_e": {"Cl1": -0.54, "Cl2": -0.48, "Cl3": -0.56, "Cl4": -0.55}, "mean_basin_volumes_Å3": {"Rb": 27.0, "V": 10.1, "Cl": 34.0}}, "structure": {"cell": {"a": 12.004, "c": 8.014}, "sites": [["Rb", "2d", "1/3", "2/3", 0.2186], ["V", "6g", 0.094, 0.3732, 0.7427], ["Cl", "6g", 0.0121, 0.5239, 0.2411], ["Cl", "6g", 0.0119, 0.8299, 0.3054], ["Cl", "6g", 0.1939, 0.4038, 0.9803], ["Cl", "6g", 0.2277, 0.7678, 0.541]], "relaxed_in": "r²SCAN+U+rVV10 (U = 1 eV on V)", "starting_structure": "a calculated one from the Alexandria database"}, "ground_state": {"method": "r²SCAN+U+rVV10", "program": "our DFT code", "energy_above_hull_meV_per_atom": 93, "magnetic_order": "ferromagnetic"}, "notes_on_the_results": {"notes": ["The basins leave out 7% of the cell, where the density is under 0.001 electrons per bohr³.", "The remaining notes are on the crystal's structure and ground state.", "The crystal's relaxation moved far from the starting structure.", "The crystal's relaxation began in space group P6_3/m with 32 atoms in the primitive cell, and didn't keep that symmetry.", "The ground state's Fermi level lies about 0.1 eV above a gap of about 0.3 eV, with 2 electrons between them for every 32 atoms, and about 0.1 eV below a gap of about 1.4 eV, with 4 holes between them for every 32 atoms.", "The crystal comes out as a metal with its U, which suits insulators: a U favours moments, and an order of charges or orbitals that would open a gap can be missed."]}, "run_times": {"this_property": ["Our DFT code, r²SCAN+U+rVV10 single point with Bader charges (32 atoms, 96 k-points, spin-polarised): 27 min on 16 vCPUs (Intel Xeon)."]}}